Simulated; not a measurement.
{"formula": "NiCo3(PO4)4", "space_group": "Pm", "property": "refractive index and optical absorption", "method": {"name": "r²SCAN+U by independent particles, moved to HSE06's gap, without excitons, local fields, phonons or spin–orbit coupling", "program": "dft", "known_error": "We have no test on magnets, and in our tests on 54 other crystals with direct gaps over 1.2 eV, it missed the refractive index measured below the gap by 3% on average."}, "notes": ["HSE06 can hold up moments and open a false gap in a compound that is really a metal, as many with one d electron or a mixed valence are.", "The onsets share the error of HSE06's gap. In our tests on 44 magnetic insulators of 3d metals, HSE06 missed the measured gap, mostly an edge of absorption, by 0.7 eV on average, and was usually too wide.", "The remaining notes are on the crystal's structure and ground state.", "In our tests on oxides, the gap in r²SCAN with a U missed measured ones by 0.5 eV on average, and was about as often too wide as too narrow.", "r²SCAN+U can choose the wrong magnetic order, or give one to a crystal that really has none."], "caution": "Some of these results are doubtful; see the notes after them.", "structure": {"cell": {"a": 4.763, "b": 5.758, "c": 9.566, "beta": 89.92}, "sites": [["Ni", "1a", 0.018, 0, 0.0015], ["Co", "1a", 0.3899, 0, 0.5092], ["Co", "1b", 0.5039, 0.5, 0.0496], ["Co", "1b", 0.8878, 0.5, 0.5473], ["P", "1a", 0.5614, 0, 0.1821], ["P", "1a", 0.8268, 0, 0.6899], ["P", "1b", 0.0563, 0.5, 0.8684], ["P", "1b", 0.3253, 0.5, 0.3691], ["O", "1a", 0.1415, 0, 0.6601], ["O", "1a", 0.2413, 0, 0.161], ["O", "1a", 0.5954, 0, 0.3418], ["O", "1a", 0.7753, 0, 0.8473], ["O", "1b", 0.1037, 0.5, 0.7106], ["O", "1b", 0.2837, 0.5, 0.2111], ["O", "1b", 0.64, 0.5, 0.3986], ["O", "1b", 0.7421, 0.5, 0.8961], ["O", "2c", 0.1734, 0.291, 0.4388], ["O", "2c", 0.2096, 0.2905, 0.9381], ["O", "2c", 0.7134, 0.2094, 0.1147], ["O", "2c", 0.6743, 0.2083, 0.6187]], "relaxed_in": "r²SCAN+U (U = 2.4 eV on Ni and 2.3 eV on Co)", "starting_structure": "a calculated one from the Alexandria database"}, "values": {"refractive_index_at_long_wavelengths": 2.19, "electronic_permittivity": 4.78, "refractive_index_at_589_nm": 2.49, "refractive_index_at_589_nm_by_polarisation": {"along b": 2.1, "nearly perpendicular to the bc plane": 2.49, "at 8° from c": 2.85}, "birefringence_at_long_wavelengths": 0.389, "birefringence_at_589_nm": 0.743, "abbe_number": null, "onset_of_direct_absorption_at_1_per_μm_eV": 1.7, "onset_above_band_gap_eV": 0.0, "onset_of_direct_absorption_at_10_per_μm_eV": 2.0, "direct_absorption_at_589_nm_per_μm": 19, "efficiency_of_an_ideal_solar_cell_0.5_μm_thick_by_direct_absorption_percent": 27.6}, "ground_state": {"method": "r²SCAN+U", "program": "dft", "energy_above_hull_meV_per_atom": 82, "magnetic_order": "antiferromagnetic", "kind_of_order_is_decided_in_this_method": false}, "notes_on_the_results": {"notes": ["Every transition is moved up by 1.19 eV, which makes the least direct gap 1.70 eV, as in HSE06. That is also its band gap, to within 0.02 eV.", "The transition across r²SCAN+U's least direct gap is weak: its Kane energy 2|p|²/m is 0.02 eV, as a mean over polarisations. No transition at that point up to 3.0 eV higher has a mean Kane energy of 1 eV.", "Some polarisation reaches 1 per μm at 1.70 eV, and at 1.98 eV all of them do, a spread of 0.29 eV. The first polarisation lies along b and the last at 33° from a, 90° apart.", "Up to 9 eV, the mean ε₂, smoothed by 0.1 eV, has peaks of 4.1 at 2.1 eV, 4.2 at 3.2 eV, 2.9 at 4.1 eV and 2.8 at 5.0 eV.", "Light of 589 nm lies above the direct gap, so the index there is the real part of a complex one, which we haven't tested and which can change fast with the wavelength. The mean index doesn't rise from 656 nm to 486, where it is 2.73 and 1.97, so it has no Abbe number.", "Sunlight (AM1.5G) offers 22.6 mA/cm² above the band gap of 1.69 eV, of which a film 500 nm thick on a mirror, with no reflection at its front, absorbs 21.5. With only the radiative loss of a perfect absorber with that gap, a film's efficiency would be 27.6%. That is as uncertain as the absorption near the edge.", "The shift exceeds the gap that it corrects, so the strength of the absorption near the edge is uncertain. Where that absorption is strong, the index is uncertain too, even at long wavelengths. In a magnet one shift for all transitions is crude, and those within an ion's own shell, which colour many such crystals, are missing."]}, "run_times": {"this_property": ["HSE06 single point with band energies (48 atoms, 18 k-points, bands at 8 k-points, spin-polarised): 2.5 min on 32 vCPUs (AMD EPYC).", "r²SCAN+U single point with independent-particle optics, 2 runs (48 atoms, 84 k-points, spin-polarised): 4.1 min (1 k-point for the optics, 99 empty bands) and 64 min (163 empty bands, k·p interpolation between the k-points) on 16 vCPUs (AMD EPYC).", "Together these used 20 vCPU-hours."]}}